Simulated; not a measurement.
{"what": "the C 1s XPS line at a defect", "defect": "a vacancy of Si", "passivant": "2 H", "place": "2.3 Å into the 4H-SiC from interface 1, 4H-SiC(11-20) under SiO₂", "stack": "SiO₂ on 4H-SiC(11-20)", "model": "The clean cell has 247 atoms and is 10.7 × 10.1 Å in the plane. It repeats 15 Å of 4H-SiC and 11 Å of amorphous SiO₂, with no vacuum. In the plane the 4H-SiC has r²SCAN's lattice constant (a = 3.078 Å). The film is one small, fully bonded network of about 2.2 g/cm³, which stands in for the glass. Interface 1 has seven Si–O, four C–Si and three C–O bonds to the film. Interface 2 has seven Si–O, five C–Si and two C–O bonds to the film. The cell is one of 48 networks that were annealed by switching bonds under a model of springs, with four H atoms on chosen sorts of site. The learned potential PET-MAD relaxed the lowest, and r²SCAN chose among eight for a low energy, a clean gap, a small field in the channel and a usual density. The cell was aged until 47 anneals and pushes with PET-MAD proposed nothing that r²SCAN put 0.01 eV lower. r²SCAN then relaxed its atoms and its period. A real interface has many local structures, and this is only one.", "method": "XPS binding energies by ΔSCF in VASP 6.6.1, with plane waves to 420 eV and PAW potentials, in the screened hybrid HSE06, the meta-GGA r²SCAN and the GGA PBEsol, each self-consistent. A binding energy is the total energy with one core electron taken from one atom, less the ground state's, with the atoms held. The valence electrons relax about the hole. The hole is spherical and has no spin, and the other core electrons are frozen, so there are no multiplets, spin–orbit splittings, satellites or widths. The structures were relaxed beforehand in our DFT code's HSE06. The runs have the one k-point (¼, ¼, ¼). The electron leaves the cell, and the hole's periodic images are removed by this study's own solution of Komsa and Pasquarello's model, with the layers' calculated optical permittivities. That leaves a lone hole at its nearest interface, with the thick layer on each side going on for ever, and with any layer of under 8.5 Å between them as it is. No layer has free carriers. The defect has the lowest form that a search found near its site, from starts that were built by rule or proposed by learned potentials. It's named as it was built, and its bonds show what it became. Only a few of the added and near atoms have a hole. Most near ones were picked for a bond to an added atom or for the largest change of their potential in our DFT code, so they aren't typical. Each charge has the spin that a search for lower electronic states found in our DFT code, and keeps it with the hole. Of the charges that stayed at the defect, those given are up to three that HSE06 has lowest as the Fermi level crosses the gap of 4H-SiC, with the one at its top, and the neutral one of a bare O vacancy. None under −4 was tried, and those over +4 only for some impurities and added protons. The defect's own images are removed by that model too, with static permittivities, and its cell is lined up with the clean stack at the far atoms. The PAW files are C, H, O and Si_GW. VASP's warning from BRMIX comes once, as a charged cell's run starts from neutral atoms' densities, and is harmless there. Where mixing didn't settle, a run went on by direct minimisation, and any error from FEXCP is that first try's.", "known_errors": "Against measurements, this study's HSE06 values (r²SCAN's at metals) were off on average by 0.32 eV (28.4%) in 55 shifts of atoms at interfaces or defects (with the right sign in 50 of the 51 of 0.3 eV or more), 0.33 eV (12.1%) in 16 shifts between layers (with the right sign in 16 of the 16 of 0.3 eV or more) and 0.42 eV (42% of a typical shift of 1 eV) in 38 lines counted from another element's or from a metal's Fermi level. Our marks are 25% with nine right signs in ten for each of the first two groups, and 0.5 eV for the third. By those, the first misses. Without GeO₂'s values, whose miss led us to change Ge's PAW file, the first group was 0.29 eV (26.6%) off, and the first misses. 49 more measured values have no calculated one. A measured peak's assignment to a bonding is itself often inferred, and some were measured on another shell, as Ga's and Ge's 3d. As a test of the frozen core, HSE06's shifts between gas molecules were set against all-electron ΔSCF in PySCF: C 1s was, on average over 6 shifts, 0.09 eV (2%) off, mostly too large. In r²SCAN, a cell of twice the area moved six shifts in three clean stacks by up to 0.04 eV (4% of a shift of 1 eV), and a 4 × 4 mesh of k-points by up to 0.01. A shift between two layers includes this model's interface dipole. Its error can only be judged from the band offsets, which have the functional's own error too. Over this study's defects the size checks average 0.02, 0.03 and 0.07 eV at charges 0, ±1 and ±2 (about 9, 3 and 6% of the initial-state changes), though far-reaching forms have none. At ±3 and ±4, where few have one, the correction for the defect's images averages 0.4 eV (25%). No higher charge has one, so those are the least sure. ", "notes": ["An unpaired electron splits the lines of the atoms that it lies on, and the values are of the mean.", "No value is given where it wasn't run, as r²SCAN's hole had drawn electrons into an empty level. That is so in HSE06 for C140 in charge 0.", "No value is given where the hole pulls an empty level under the filled ones, and draws electrons into it, which sudden photoemission need not do. That is so in r²SCAN and PBEsol for C140 in charge 0.", "No value is given where the hole moves an electron from one of the defect's orbitals to another, which sudden photoemission need not do. That is so in HSE06, r²SCAN and PBEsol for C140 in charge −1."], "conventions": "A shift is positive where the binding energy is higher, and counts from a layer's mean line in the clean stack: C 1s from that of the 4H-SiC. A mean line is that of the layer's regular inner atoms, with their mean initial state and the mean screening of up to three of them. A shift's initial-state part is that of the core's Kohn–Sham level in the ground state, and its final-state part is the rest, which comes from how the hole is screened. Each binding energy is calculated as a difference from the same line in a gas, and put on an absolute scale by the measured C 1s at 290.91 eV in CH₄ (as given in Huang, J. Chem. Theory Comput., 20, 7990, 2024). A shift uses no measured value. The valence edge of 4H-SiC is its bulk's, at the layer's middle in the clean stack, in each functional's own bands, and a crystal's includes spin–orbit coupling. Its distance from this cell's last filled level is our DFT code's, with r²SCAN's for PBEsol. A measurement from the Fermi level is higher by that level's height over the edge. An IAO charge is an atom's charge in our DFT code's intrinsic atomic orbitals, in HSE06, without the hole. Atoms keep their numbers in the clean stack. A depth counts from the plane that divides two layers, which an interface's own atoms can lie on either side of. Both interfaces are 4H-SiC(11-20) under SiO₂. Added atoms follow the last. A change is an atom's binding energy with the defect, less its own in the clean stack. Places in Å count from the defect's centre, with z across the layers.", "mean_lines_of_the_clean_stack": [{"line": "C 1s", "layer": "4H-SiC", "inner_atoms": 48, "of_which_a_hole_counts_in_the_mean": 1, "shift_eV": "the zero", "C 1s binding energy from the valence edge of 4H-SiC, eV": {"HSE06": 281.5, "r²SCAN": 281.83, "PBEsol": 282.27}, "standard_deviation_of_their_initial_state_shifts_in_PBEsol_eV": 0.05, "slope_of_the_layer's_initial_state_shifts_along_z_in_PBEsol_eV_per_nm": -0.04, "part of the line that is screening by the other layers, in the continuum model, eV": 0.04}], "the_same_atoms_in_the_clean_stack": [{"atom": "C158", "place": "0.8 Å into the 4H-SiC from interface 1", "bonds_angstrom": {"Si139": 1.868, "Si185": 1.874, "Si157": 1.881, "Si151": 1.882}, "iao_charge": -1.15, "C 1s shift, eV": {"HSE06": 0.11, "r²SCAN": 0.11, "PBEsol": 0.12}, "parts_of_PBEsol's_shift_eV": {"initial_state": -0.15, "final_state": 0.27}}, {"atom": "C140", "place": "2.2 Å into the 4H-SiC from interface 1", "bonds_angstrom": {"Si159": 1.88, "Si139": 1.882, "Si133": 1.889, "Si127": 1.892}, "iao_charge": -1.09, "C 1s shift, eV": {"HSE06": 0.03, "r²SCAN": 0.03, "PBEsol": 0.03}, "parts_of_PBEsol's_shift_eV": {"initial_state": -0.1, "final_state": 0.13}}, {"atom": "C130", "place": "2.2 Å into the 4H-SiC from interface 1", "bonds_angstrom": {"Si113": 1.879, "Si139": 1.895, "Si129": 1.899, "Si145": 1.929}, "iao_charge": -1.07, "C 1s shift, eV": {"HSE06": 0.13, "r²SCAN": 0.12, "PBEsol": 0.12}, "parts_of_PBEsol's_shift_eV": {"initial_state": 0.06, "final_state": 0.06}}], "with_the_defect": [{"charge": "0", "net_spin_moment_mu_B": 0, "hirshfeld_spins_in_dft's_HSE06": {"C126": -0.56, "C140": 0.57}, "Fermi levels at which our DFT code's HSE06 has it lowest of the charges that stayed at the defect, in eV over the valence edge of 4H-SiC where that layer comes nearest, in a gap of 3.13 eV": [0.0, 1.53], "place": "2.1 Å into the 4H-SiC from interface 1", "new_bonds_angstrom": {"C130–H249": 1.09, "C158–H248": 1.09}, "atoms_with_a_hole": [{"atom": "C158", "which": "bonded to the added H", "place": "0.7 Å into the 4H-SiC from interface 1", "bonds_angstrom": {"H248": 1.094, "Si151": 1.861, "Si185": 1.868, "Si157": 1.87}, "iao_charge": -1.07, "C 1s shift, eV": {"HSE06": 0.21, "r²SCAN": 0.23, "PBEsol": 0.05}, "parts_of_PBEsol's_shift_eV": {"initial_state": -0.36, "final_state": 0.41}, "change_eV": {"HSE06": 0.1, "r²SCAN": 0.11, "PBEsol": -0.06}, "parts_of_PBEsol's_change_eV": {"initial_state": -0.2, "final_state": 0.14}}, {"atom": "C140", "which": "2.2 Å from the defect's centre", "place": "2.2 Å into the 4H-SiC from interface 1", "bonds_angstrom": {"Si159": 1.854, "Si133": 1.859, "Si127": 1.859}, "bond_angles_degrees": [114, 115, 117], "iao_charge": -0.87}, {"atom": "C130", "which": "bonded to the added H", "place": "2.2 Å into the 4H-SiC from interface 1", "bonds_angstrom": {"H249": 1.09, "Si113": 1.856, "Si129": 1.887, "Si145": 1.895}, "iao_charge": -1.0, "C 1s shift, eV": {"HSE06": 0.07, "r²SCAN": 0.09, "PBEsol": -0.04}, "parts_of_PBEsol's_shift_eV": {"initial_state": -0.31, "final_state": 0.27}, "change_eV": {"HSE06": -0.06, "r²SCAN": -0.03, "PBEsol": -0.16}, "parts_of_PBEsol's_change_eV": {"initial_state": -0.37, "final_state": 0.21}}], "near_atoms_angstrom": {"H248": [-0.76, -0.11, 0.36], "H249": [0.84, -0.05, -0.14], "C158": [-1.08, -0.49, 1.33], "C130": [1.84, -0.48, -0.13], "C140": [-0.08, 2.24, -0.17], "C126": [-1.13, -0.57, -1.9], "Si185": [-0.02, 0.24, 2.69], "Si157": [-1.07, -2.36, 1.26], "Si129": [1.65, -2.35, -0.12], "Si145": [2.66, 0.25, 1.42], "O242": [1.58, -0.02, 2.61], "Si113": [2.59, 0.13, -1.71], "Si151": [-2.79, 0.23, 1.34], "Si125": [-1.04, -2.41, -1.72], "Si159": [-1.03, 2.64, 1.37], "Si133": [1.73, 2.66, -0.17], "O230": [-0.33, 1.85, 2.66], "Si107": [-0.11, 0.14, -3.26], "Si119": [-2.82, 0.14, -1.71], "Si127": [-0.99, 2.65, -1.74], "C138": [-3.67, -0.5, -0.15]}, "PBEsol's initial-state changes of the near atoms' lines, with no hole, eV": {"C158 1s": -0.2, "C130 1s": -0.37, "C140 1s": 0.4, "C126 1s": 0.27, "Si185 2p": -0.11, "Si157 2p": -0.09, "Si129 2p": -0.08, "Si145 2p": -0.19, "O242 1s": -0.07, "Si113 2p": -0.15, "Si151 2p": -0.12, "Si125 2p": -0.13, "Si159 2p": -0.1, "Si133 2p": -0.09, "O230 1s": -0.06, "Si107 2p": -0.11, "Si119 2p": -0.16, "Si127 2p": -0.12, "C138 1s": -0.03}}, {"charge": "−1", "net_spin_moment_mu_B": 1, "hirshfeld_spins_in_dft's_HSE06": {"C140": 0.56}, "Fermi levels at which our DFT code's HSE06 has it lowest of the charges that stayed at the defect, in eV over the valence edge of 4H-SiC where that layer comes nearest, in a gap of 3.13 eV": [1.54, 2.33], "place": "2.1 Å into the 4H-SiC from interface 1", "new_bonds_angstrom": {"C130–H249": 1.09, "C158–H248": 1.1}, "atoms_with_a_hole": [{"atom": "C158", "which": "bonded to the added H", "place": "0.7 Å into the 4H-SiC from interface 1", "bonds_angstrom": {"H248": 1.1, "Si185": 1.852, "Si151": 1.853, "Si157": 1.865}, "iao_charge": -1.1, "C 1s shift, eV": {"HSE06": -0.51, "r²SCAN": -0.47, "PBEsol": -0.5}, "parts_of_PBEsol's_shift_eV": {"initial_state": -0.99, "final_state": 0.49}, "change_eV": {"HSE06": -0.62, "r²SCAN": -0.59, "PBEsol": -0.62}, "parts_of_PBEsol's_change_eV": {"initial_state": -0.84, "final_state": 0.22}}, {"atom": "C140", "which": "2.3 Å from the defect's centre", "place": "2.2 Å into the 4H-SiC from interface 1", "bonds_angstrom": {"Si159": 1.843, "Si133": 1.848, "Si127": 1.853}, "bond_angles_degrees": [113, 115, 117], "iao_charge": -0.89}, {"atom": "C130", "which": "bonded to the added H", "place": "2.2 Å into the 4H-SiC from interface 1", "bonds_angstrom": {"H249": 1.092, "Si113": 1.855, "Si145": 1.882, "Si129": 1.883}, "iao_charge": -1.01, "C 1s shift, eV": {"HSE06": -0.5, "r²SCAN": -0.47, "PBEsol": -0.52}, "parts_of_PBEsol's_shift_eV": {"initial_state": -0.83, "final_state": 0.31}, "change_eV": {"HSE06": -0.63, "r²SCAN": -0.59, "PBEsol": -0.64}, "parts_of_PBEsol's_change_eV": {"initial_state": -0.89, "final_state": 0.25}}], "near_atoms_angstrom": {"H249": [0.84, -0.05, -0.16], "H248": [-0.77, -0.13, 0.36], "C158": [-1.06, -0.47, 1.37], "C130": [1.86, -0.45, -0.11], "C126": [-1.05, -0.49, -1.78], "C140": [-0.07, 2.26, -0.16], "Si185": [-0.01, 0.27, 2.7], "Si129": [1.66, -2.33, -0.12], "Si157": [-1.06, -2.33, 1.27], "Si145": [2.67, 0.27, 1.43], "Si125": [-1.03, -2.3, -1.71], "O242": [1.6, 0.02, 2.63], "Si151": [-2.77, 0.25, 1.35], "Si113": [2.59, 0.15, -1.7], "Si159": [-1.02, 2.66, 1.37], "Si107": [-0.14, 0.14, -3.19], "Si133": [1.73, 2.69, -0.16], "Si119": [-2.73, 0.14, -1.71], "O230": [-0.33, 1.88, 2.68], "Si127": [-0.98, 2.66, -1.72], "C138": [-3.65, -0.48, -0.15]}, "PBEsol's initial-state changes of the near atoms' lines, with no hole, eV": {"C158 1s": -0.84, "C130 1s": -0.89, "C126 1s": -1.4, "C140 1s": -0.47, "Si185 2p": -0.58, "Si129 2p": -0.48, "Si157 2p": -0.51, "Si145 2p": -0.59, "Si125 2p": -0.7, "O242 1s": -0.51, "Si151 2p": -0.54, "Si113 2p": -0.53, "Si159 2p": -0.61, "Si107 2p": -0.75, "Si133 2p": -0.54, "Si119 2p": -0.77, "O230 1s": -0.53, "Si127 2p": -0.63, "C138 1s": -0.45}}, {"charge": "−2", "net_spin_moment_mu_B": 0, "Fermi levels at which our DFT code's HSE06 has it lowest of the charges that stayed at the defect, in eV over the valence edge of 4H-SiC where that layer comes nearest, in a gap of 3.13 eV": [2.33, 3.13], "place": "2.2 Å into the 4H-SiC from interface 1", "new_bonds_angstrom": {"C130–H249": 1.1, "C140–H248": 1.1}, "atoms_with_a_hole": [{"atom": "C158", "which": "2.2 Å from the defect's centre", "place": "0.7 Å into the 4H-SiC from interface 1", "bonds_angstrom": {"Si151": 1.775, "Si185": 1.786, "Si157": 1.793}, "bond_angles_degrees": [113, 113, 117], "iao_charge": -1.29, "C 1s shift, eV": {"HSE06": -2.67, "r²SCAN": -2.61, "PBEsol": -2.4}, "parts_of_PBEsol's_shift_eV": {"initial_state": -2.55, "final_state": 0.15}, "change_eV": {"HSE06": -2.78, "r²SCAN": -2.73, "PBEsol": -2.52}, "parts_of_PBEsol's_change_eV": {"initial_state": -2.4, "final_state": -0.12}}, {"atom": "C140", "which": "bonded to the added H", "place": "2.2 Å into the 4H-SiC from interface 1", "bonds_angstrom": {"H248": 1.095, "Si159": 1.858, "Si133": 1.859, "Si127": 1.864}, "iao_charge": -1.02, "C 1s shift, eV": {"HSE06": -1.17, "r²SCAN": -1.11, "PBEsol": -1.08}, "parts_of_PBEsol's_shift_eV": {"initial_state": -1.43, "final_state": 0.35}, "change_eV": {"HSE06": -1.2, "r²SCAN": -1.14, "PBEsol": -1.11}, "parts_of_PBEsol's_change_eV": {"initial_state": -1.34, "final_state": 0.23}}, {"atom": "C130", "which": "bonded to the added H", "place": "2.2 Å into the 4H-SiC from interface 1", "bonds_angstrom": {"H249": 1.096, "Si113": 1.85, "Si129": 1.87, "Si145": 1.882}, "iao_charge": -1.02, "C 1s shift, eV": {"HSE06": -1.1, "r²SCAN": -1.05, "PBEsol": -1.02}, "parts_of_PBEsol's_shift_eV": {"initial_state": -1.35, "final_state": 0.33}, "change_eV": {"HSE06": -1.23, "r²SCAN": -1.17, "PBEsol": -1.14}, "parts_of_PBEsol's_change_eV": {"initial_state": -1.41, "final_state": 0.27}}], "near_atoms_angstrom": {"H248": [-0.38, 0.73, -0.04], "H249": [0.62, -0.55, 0.09], "C140": [-0.25, 1.82, 0.0], "C130": [1.68, -0.83, 0.05], "C158": [-1.23, -0.83, 1.57], "C126": [-1.22, -0.87, -1.66], "Si133": [1.53, 2.34, 0.0], "Si113": [2.4, -0.21, -1.53], "Si185": [-0.21, -0.11, 2.85], "Si145": [2.48, -0.09, 1.59], "Si159": [-1.18, 2.31, 1.53], "Si127": [-1.15, 2.33, -1.55], "Si107": [-0.31, -0.22, -3.04], "Si129": [1.5, -2.69, 0.05], "O242": [1.42, -0.32, 2.79], "Si157": [-1.22, -2.62, 1.44], "Si151": [-2.86, -0.13, 1.49], "O230": [-0.49, 1.53, 2.84], "Si119": [-2.89, -0.23, -1.54], "Si125": [-1.19, -2.66, -1.54], "C120": [-2.92, 1.69, -1.58]}, "PBEsol's initial-state changes of the near atoms' lines, with no hole, eV": {"C140 1s": -1.34, "C130 1s": -1.41, "C158 1s": -2.4, "C126 1s": -2.35, "Si133 2p": -0.85, "Si113 2p": -0.87, "Si185 2p": -1.52, "Si145 2p": -1.09, "Si159 2p": -1.11, "Si127 2p": -0.91, "Si107 2p": -1.23, "Si129 2p": -0.95, "O242 1s": -1.25, "Si157 2p": -1.34, "Si151 2p": -1.43, "O230 1s": -1.23, "Si119 2p": -1.26, "Si125 2p": -1.23, "C120 1s": -0.83}}], "agreement_of_the_functionals_on_the_changes": {"margin": 0.1, "all methods": {"on_each_atom's_sign": {"agree": 5, "disagree": 0, "too_close_to_tell": 2}, "on_each_pair's_order": {"agree": 18, "disagree": 0, "too_close_to_tell": 3}}, "r²SCAN against HSE06": {"on_each_atom's_sign": {"agree": 5, "disagree": 0, "too_close_to_tell": 2}, "on_each_pair's_order": {"agree": 19, "disagree": 0, "too_close_to_tell": 2}, "mean_difference": 0.04, "mean_absolute_difference_as_percent_of_the_mean_size": 4.2, "mean_absolute_difference_in_changes_between_atoms_as_percent_of_their_mean_size": 2.0}, "PBEsol against HSE06": {"on_each_atom's_sign": {"agree": 5, "disagree": 0, "too_close_to_tell": 2}, "on_each_pair's_order": {"agree": 18, "disagree": 0, "too_close_to_tell": 3}, "mean_difference": 0.0243, "mean_absolute_difference_as_percent_of_the_mean_size": 10.7, "mean_absolute_difference_in_changes_between_atoms_as_percent_of_their_mean_size": 15.1}}, "median minutes for one hole on 32 CPUs, with each functional starting from the last one's orbitals": {"PBEsol": 3.5, "r²SCAN": 3.8, "HSE06": 17.5}, "run_times": ["single points of the ground state in VASP, in PBEsol, then r²SCAN, then HSE06, 4 runs (247 to 248 atoms): 1,082 to 2,747 s each on 32 vCPUs (AMD EPYC, Intel Xeon).", "single points with a core hole in VASP, in PBEsol, then r²SCAN, then HSE06, 12 runs (247 to 248 atoms): 975 to 2,883 s each on 32 vCPUs (AMD EPYC, Intel Xeon).", "single points with a core hole in VASP, in PBEsol, then r²SCAN, 2 runs (248 atoms): 783 to 1,268 s each on 32 vCPUs (AMD EPYC)."]}